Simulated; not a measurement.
{"property": "migration barrier of a dopant or an impurity", "host": "HfZrO4", "host_structure": "ordered ferroelectric", "guest": "Au", "defect": "interstitial Au", "charge": -1, "unpaired_electrons": 0, "choice_of_charge": "A rough first look in r²SCAN tried the charges +3, +1 and −1. This one was taken as the lowest of those over part of the gap. It needn't be the stable one at a given Fermi level.", "definition": "The highest point of the lowest path that was found on which the guest can travel without end in at least one direction, counted from the defect's lowest form (a form is a relaxed local minimum), at a fixed charge and spin. As for diffusion in equilibrium, the path needn't pass through that form, though a guest that starts there has to get out of it first. The guest may take a host atom's site while that atom stays beside it (within 3.3 Å for the lowest form, unless the path has a lower one, and about 4.7 Å on the way, or 0.3 Å more in the larger cell). It leaves out the energy to form the defect, and any trapping at others.", "method": "Plane-wave PAW DFT in our DFT code, on the host's r²SCAN lattice, with the supercell fixed and all atoms free. Forms were relaxed from many starts and joined by climbing-image elastic bands, in r²SCAN at 420 eV, in 96 sites with one mean-value k-point. The search then went on from its low forms and hops in 240 sites with the Γ point. In all it took 207 relaxations and 171 bands in r²SCAN. r²SCAN's barrier is from single points on the deciding structures, at 520 eV with one mean-value k-point. HSE06's adds to each of those the change from r²SCAN to HSE06 in the 96-site cell, where both relaxed the forms and the bands. HSE06 had no search of its own. The barrier has no spin polarisation. Single points at 420 eV, with the searches' k-points, then tested the lowest form and the highest saddle against r²SCAN's triplet and, if that lay under 2.5 eV above, against a start with opposite spins. Warnings about magnetism can come from those. A charged cell has a uniform background, and no correction, which would nearly cancel in a barrier. There is no zero-point, thermal, spin–orbit or added dispersion term.", "known_errors": "Against measured barriers of interstitials, r²SCAN missed 13 in covalent semiconductors, mostly silicon, by 0.11 eV on average (at worst 0.75 too low); 5 of H, Li and He in TiO₂, SnO₂ and In₂O₃ by 0.42 eV on average (at worst 1.15 too low); and 10 loosely measured ones, most in nitrides, by 0.43 eV on average (at worst 1.15 too low). HSE06 did about as well. None was of a halogen or in HfO₂, ZrO₂ or Al₂O₃, and a measured barrier can include trapping or be along a harder direction. The search can miss a lower form or path. A second one, with other random starts and twice the effort, moved 3 of 97 barriers by over 0.1 eV. VASP, on the same structures, came within 0.02 eV of 18 r²SCAN barriers of closed-shell defects in hosts with a gap, on average, and 0.11 at worst.", "doubts": ["Some of these results are doubtful; see the notes after them."], "migration_barrier_eV": {"r2SCAN": 1.19, "HSE06": 1.05}, "r2SCAN_barrier_is_for_travel": "along [1 0 0]", "directions": {"about": "These are r²SCAN's as relaxed, and those by extent count from form A. Directions and planes are in the conventional cell, and stand for their equivalents, which together may span more dimensions than one path does. All but the lowest had a lighter search, and so are upper bounds.", "r2SCAN_barriers_by_extent_of_travel_eV": {"along [1 0 0]": 1.19, "within the (0 1 0) plane": 1.25, "in all three dimensions": 2.35}}, "path": {"about": "Structures and energies here are r²SCAN's as relaxed, before the final single points, and energies count from form A. A letter stands for all of a form's copies by symmetry, and a hop may be taken either way. Up to five of the lowest forms are listed, with those on the path. Other atoms than those named may lie well off their sites.", "forms": {"A": {"r2SCAN_energy_eV": 0.0, "is": "Au 0.7 Å from a site of O, with a displaced O atom 3.2 Å from it. Nearest to the guest are 2 Hf at 2.48 to 2.59 Å, 6 O at 2.49 to 2.84 Å, 1 Zr at 2.66 Å and 1 Zr at 2.97 Å."}, "B": {"r2SCAN_energy_eV": 0.05, "is": "Au 0.7 Å from a site of O, with a displaced O atom 3.2 Å from it. Nearest to the guest are 2 Zr at 2.48 to 2.61 Å, 6 O at 2.50 to 2.82 Å, 1 Hf at 2.66 Å and 1 Hf at 2.96 Å."}, "C": {"r2SCAN_energy_eV": 0.07, "is": "Au 0.9 Å from a site of O, with a displaced O atom 2.4 Å from it. Nearest to the guest are 8 O at 2.40 to 2.89 Å, 2 Hf at 2.48 to 2.59 Å and at least 2 Zr at 2.70 to 2.77 Å."}, "D": {"r2SCAN_energy_eV": 0.1, "is": "Au 0.9 Å from a site of O, with a displaced O atom 2.4 Å from it. Nearest to the guest are 8 O at 2.40 to 2.89 Å, 2 Zr at 2.48 to 2.60 Å and at least 2 Hf at 2.69 to 2.75 Å."}, "E": {"r2SCAN_energy_eV": 0.14, "is": "Au between the sites. Nearest to the guest are 7 O at 2.41 to 2.84 Å, 1 Hf at 2.51 Å, 2 Zr at 2.55 to 2.64 Å and 1 Zr at 2.99 Å."}, "F": {"r2SCAN_energy_eV": 0.15, "is": "Au 1.0 Å from a site of O, with a displaced O atom 2.9 Å from it. Nearest to the guest are 7 O at 2.37 to 2.88 Å, 2 Hf at 2.48 to 2.64 Å and 2 Zr at 2.63 to 2.82 Å."}, "G": {"r2SCAN_energy_eV": 0.15, "is": "Au between the sites. Nearest to the guest are 7 O at 2.42 to 2.87 Å, 1 Zr at 2.50 Å, 2 Hf at 2.54 to 2.66 Å and 1 Hf at 2.96 Å."}, "H": {"r2SCAN_energy_eV": 0.19, "is": "Au 1.0 Å from a site of O, with a displaced O atom 2.8 Å from it. Nearest to the guest are 4 O at 2.38 to 2.63 Å, 2 Zr at 2.48 to 2.66 Å, 2 Hf at 2.63 to 2.82 Å, 3 O at 2.84 to 2.88 Å and at least 1 Zr at 2.93 Å."}, "I": {"r2SCAN_energy_eV": 0.44, "is": "Au 0.7 Å from a site of O, with a displaced O atom 2.7 Å from it. Nearest to the guest are 7 O at 2.50 to 2.88 Å, 2 Zr at 2.54 to 2.59 Å, 1 Hf at 2.58 Å, 1 Zr at 2.97 Å and at least 1 Hf at 3.04 Å."}, "J": {"r2SCAN_energy_eV": 0.48, "is": "Au 0.6 Å from a site of O, with a displaced O atom 2.6 Å from it. Nearest to the guest are 5 O at 2.52 to 2.67 Å, 2 Hf at 2.55 to 2.59 Å, 1 Zr at 2.56 Å, 2 O at 2.90 to 2.93 Å, 1 Hf at 3.00 Å and at least 1 Zr at 3.09 Å."}}, "hops": [{"hop": 1, "between": ["F", "A"], "largest_moves": "O by 1.4 Å", "r2SCAN_energies_along_it_eV": [0.15, 0.22, 0.39, 0.18, 0.0]}, {"hop": 2, "between": ["G", "F"], "largest_moves": "O by 1.7 Å, O by 1.0 Å and Au by 0.9 Å", "r2SCAN_energies_along_it_eV": [0.15, 0.3, 0.75, 0.83, 0.69, 0.3, 0.15]}, {"hop": 3, "between": ["G", "I"], "largest_moves": "O by 2.3 Å and Au by 2.2 Å", "r2SCAN_energies_along_it_eV": [0.15, 0.33, 0.56, 0.85, 0.96, 1.19, 1.06, 0.87, 0.54, 0.44], "is_the_highest": true}, {"hop": 4, "between": ["B", "I"], "largest_moves": "O by 1.2 Å", "r2SCAN_energies_along_it_eV": [0.05, 0.2, 0.55, 0.49, 0.44]}, {"hop": 5, "between": ["H", "B"], "largest_moves": "O by 1.5 Å", "r2SCAN_energies_along_it_eV": [0.19, 0.24, 0.43, 0.29, 0.11, 0.05]}, {"hop": 6, "between": ["H", "E"], "largest_moves": "O by 1.6 Å and Au by 0.9 Å", "r2SCAN_energies_along_it_eV": [0.19, 0.47, 0.79, 0.62, 0.27, 0.14]}, {"hop": 7, "between": ["E", "J"], "largest_moves": "O by 2.1 Å and Au by 2.1 Å", "r2SCAN_energies_along_it_eV": [0.14, 0.35, 0.53, 0.72, 0.85, 1.17, 1.01, 0.78, 0.54, 0.48]}, {"hop": 8, "between": ["A", "J"], "largest_moves": "O by 1.3 Å", "r2SCAN_energies_along_it_eV": [0.0, 0.1, 0.21, 0.34, 0.53, 0.48]}], "a_sequence_of_hops_that_repeats": [1, 2, 3, 4, 5, 6, 7, 8], "at_the_highest_saddle": "Nearest to the guest are 5 O at 2.39 to 2.69 Å, 2 Hf at 2.47 to 2.67 Å, 1 Zr at 2.49 Å, 1 Zr at 2.87 Å and 1 O at 2.92 Å."}, "r2SCAN_as_relaxed_by_sites_in_the_supercell_eV": {"96": 1.21, "240": 1.19, "96, for the larger cell's form and saddle": 1.27}, "structures": {"about": "The cells are the host's r²SCAN ones. The atoms are those within 4.5 Å of the guest, in Å from it, as r²SCAN relaxed them. The saddle needn't lie beside the lowest form.", "space_group": "Pc (7)", "conventional_cell_ang": [[5.079, 0.0, 0.0], [0.0, 5.051, 0.0], [-0.016, 0.0, 5.266]], "supercell_ang": [[10.173, -10.103, -5.266], [-10.173, -10.103, 5.266], [-5.046, -10.103, -10.531]], "lowest_form": ["Au 0.00 0.00 0.00", "Hf 0.37 -2.39 0.55", "O -0.35 -1.06 2.23", "O -1.05 1.71 1.54", "O -1.06 2.08 -1.08", "Hf 0.38 0.65 -2.47", "Zr -2.51 0.86 0.15", "O 2.26 -1.10 0.93", "O 1.52 1.70 1.69", "O 1.53 2.16 -1.02", "Zr 2.88 0.72 0.10", "Hf 0.27 3.07 0.43", "O 2.63 -0.02 -1.78", "Hf 0.27 0.72 3.13", "O 0.84 -1.30 -2.84", "O -0.98 -2.93 -1.07", "O -2.98 -0.94 1.04", "O -1.27 -0.32 -3.14", "O -3.21 -0.32 -1.47", "O 1.60 -3.08 -0.90", "Zr -2.35 -1.91 -2.50", "O -1.00 -3.48 1.62", "Zr -2.25 -1.97 2.78", "O 2.11 -0.25 3.60", "O 1.59 -3.47 1.77", "Zr 2.85 -1.91 -2.56", "O -3.64 2.18 -0.94", "O -3.60 1.75 1.73", "O -0.90 1.93 -3.83", "O 1.64 1.67 -3.71", "Zr 2.85 -1.96 2.77"], "highest_saddle": ["Au 0.00 0.00 0.00", "O -2.02 0.63 1.11", "O 0.06 -2.30 0.84", "Hf -1.37 1.92 -0.75", "Zr 1.92 -1.11 -1.13", "O -2.04 0.14 -1.67", "O 2.56 -0.15 0.71", "Hf -1.23 -1.13 2.09", "O 0.48 -0.01 2.65", "Zr 1.72 1.38 1.84", "O 0.82 -0.08 -2.80", "O 0.06 2.97 0.52", "O -2.40 -2.04 0.40", "O 0.26 -2.46 -2.00", "O 0.08 2.60 -2.07", "Hf -1.04 -1.03 -3.23", "O 2.57 -2.55 0.07", "Hf -1.06 -3.41 -0.62", "O 2.65 2.85 0.44", "Zr -3.67 -1.03 -0.99", "O 3.59 -0.06 -1.64", "O -2.31 -2.38 -2.22", "O -2.52 3.11 0.42", "O 0.11 -2.43 3.33", "Zr 1.52 -3.51 1.66", "O 0.15 2.64 3.26", "O -1.95 -0.07 3.76", "Zr 1.42 1.64 -3.65", "Zr 1.40 3.91 -0.95", "O 2.67 2.57 -2.22", "O -2.47 2.74 -2.32", "Zr -3.73 1.61 1.65", "Hf 4.08 1.65 -0.60", "O -4.44 0.65 -0.14", "O 2.87 -2.42 -2.47"]}, "notes_on_the_results": {"doubts": ["In r²SCAN a form with the displaced host atom further from the guest, or the host further rearranged, lies up to 0.1 eV below the lowest compact form. It isn't the zero here, so the barrier may be too low by that much, or the defect may break up before it travels."]}, "warnings_in_any_run_including_those_set_aside": {"cutoff_below_recommended": "The cutoff of 420 eV is below the recommended 500 eV.", "changed_orbitals": "An atom's p, d or f electrons moved to other orbitals or atoms between two SCF runs.", "lost_moment": "An atom or the cell lost its initial magnetic moment.", "neb_end_point": "The last end point is at least 0.223 eV higher than another geometry on the same side of the energy maximum, so the barrier from this end point is underestimated."}, "run_times": ["a first look at one charge, with several r²SCAN relaxations side by side, in our DFT code (97 atoms): 572 s on 16 vCPUs (AMD EPYC).", "a stretch of the search, which is many r²SCAN relaxations and elastic bands, in our DFT code, 8 runs (97 to 241 atoms): 669 to 6,677 s each on 16 vCPUs (AMD EPYC).", "r²SCAN single point, in our DFT code, 2 runs (97 atoms): 27 to 28 s each on 16 vCPUs (AMD EPYC).", "r²SCAN single point, at the higher cutoff and on the finer mesh, in our DFT code, 7 runs (241 atoms): 95 to 119 s each on 16 vCPUs (AMD EPYC).", "relaxations in r²SCAN and then in HSE06, in our DFT code, 3 runs (97 atoms): 136 to 140 s each on 16 vCPUs (AMD EPYC).", "elastic bands in r²SCAN and then in HSE06, with their ends' relaxations, in our DFT code, 4 runs (97 atoms): 928 to 1,244 s each on 16 vCPUs (AMD EPYC).", "HSE06 single point, in our DFT code (97 atoms): 84 s on 16 vCPUs (AMD EPYC).", "r²SCAN single points that test a closed shell against spin-polarised states, in our DFT code, 3 runs (97 to 241 atoms): 70 to 237 s each on 16 vCPUs (AMD EPYC)."]}